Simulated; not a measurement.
{"formula": "PbYCuS3", "space_group": "Pnma", "property": "lattice thermal conductivity", "of": {"temperature_K": 600}, "method": {"name": "the phonons' Boltzmann equation with three-phonon, four-phonon and isotope scattering, and wave-like tunnelling between branches, on forces from r²SCAN", "program": "The DFT code, phono3py 4.13 and FourPhonon 1.3, with our own scripts for the force constants", "known_error": "In our tests near 300 K, some in PBEsol, crystals that were too anharmonic for this method or had imaginary modes came out at 0.3 to 4 times the measured value."}, "notes": ["The crystal is taken as perfectly ordered, and any mixing of its elements on one kind of site, as in a solid solution, would usually lower the conductivity, and greatly if their masses differ widely.", "Wavevectors q are in the reciprocal axes of the conventional cell.", "The vibrations are calculated without spin–orbit coupling, which can shift them with such heavy atoms.", "The remaining notes are on the crystal's structure and ground state.", "r²SCAN puts Cu's and Ag's filled d levels too high, so such a compound's gap is typically 0.6 to 1.1 eV too narrow, and can close.", "With spin–orbit coupling a gap in r²SCAN is usually too narrow, so it needn't be nearer the real one than the gap without."], "caution": "Some of these results are doubtful; see the notes after them.", "structure": {"cell": {"a": 10.284, "b": 3.919, "c": 12.97}, "sites": [["Pb", "4c", 0.2187, 0.25, -0.0005], ["Y", "4c", 0.4801, 0.25, 0.2399], ["Cu", "4c", 0.2672, 0.25, 0.7213], ["S", "4c", 0.0947, 0.25, 0.6082], ["S", "4c", 0.2347, 0.25, 0.3256], ["S", "4c", 0.4532, 0.25, 0.6189]], "relaxed_in": "r²SCAN", "starting_structure": "a calculated one from the Materials Project"}, "values": {"conductivity_W_per_m_K": null}, "ground_state": {"method": "r²SCAN", "program": "dft", "energy_above_hull_meV_per_atom": 0, "magnetic_order": "none"}, "notes_on_the_results": {"notes": ["The conductivity isn't settled, since in displacements as large as thermal motion's at 600 K the cubic forces are 30.8% of the harmonic ones, and we trust force constants of the lattice at rest only up to 30%. The fitted force constants give no imaginary phonon.", "Its phonons' widths are on average 16.8% of their frequencies, counting none as over 100%, where we trust this perturbation theory only up to 8%. Without four-phonon scattering, whose calculated rates are unsure once they are so high, the mean width would be 8.4%. The solution itself came to 0.45 W/(m K), as a mean over directions. That and the figures below may be far off, and count as no values. In our tests, crystals that were too anharmonic mostly came out at 0.4 to 0.9 times their measured conductivities, but CuI at 4 times. The force constants were fitted to the forces in 58 randomly displaced supercells, with Born charges found by perturbation theory with r²SCAN.", "By direction, the solution came to 0.48 W/(m K) along a, 0.59 along b and 0.27 along c. These values by direction aren't settled, since the mesh of phonons is too coarse for them.", "The heat capacity is 1.87 MJ/(m³ K). In displacements as large as classical thermal motion's, the cubic forces are 31% of the harmonic ones. The strongest bonds set that figure, which says little of a loosely held atom. Over all the modes, most of which carry little heat, the phonons' widths are on average 16.8% of their frequencies, and would be 8.4% without four-phonon scattering. Four-phonon collisions make 33% of the scattering of those that carry the heat.", "Half of the heat is carried by phonons below 93 cm⁻¹, and nine tenths below 158, in a spectrum that reaches 306. Half is carried by free paths of over 0.93 nm, in modes that hold 4.7% of the heat capacity. Half is carried by phonons that are faster than 1.7 km/s, and half by those that live longer than 0.57 ps. These medians follow whichever modes still carry the heat, so more scattering can raise them.", "By frequency, in steps of 25 cm⁻¹ from zero, the shares of the heat are 17, 13, 15, 8, 10, 25, 6, 1, 2 and 2%, with 4% above 250. By branch, counted from the lowest at each wavevector, the first 6 carry 4, 5, 2, 2, 3 and 8%, and the other 66 together 76%.", "These are the 8 modes with the largest shares of the heat on this mesh of 325 wavevectors, each with its number of equivalent wavevectors, its frequency, speed and lifetime, and their joint share: branch 6 at q = (0, 0, 1/5), ×2, 19 cm⁻¹, 3.6 km/s, 5.8 ps, 2.6%; branch 6 at q = (1/5, 0, 0), ×2, 25 cm⁻¹, 2.5 km/s, 6.9 ps, 2.2%; branch 1 at q = (0, 0, 1/5), ×2, 10 cm⁻¹, 1.9 km/s, 11 ps, 1.4%; branch 7 at q = (0, 1/13, 1/5), ×4, 34 cm⁻¹, 3.2 km/s, 1.5 ps, 1.1%; branch 2 at q = (0, 1/13, 1/5), ×4, 18 cm⁻¹, 1.9 km/s, 3.8 ps, 1.1%; branch 6 at q = (0, 1/13, 0), ×2, 29 cm⁻¹, 3.6 km/s, 1.5 ps, 1.0%; branch 2 at q = (0, 1/13, 0), ×2, 15 cm⁻¹, 2.2 km/s, 3.9 ps, 0.9%; branch 2 at q = (1/5, 0, 0), ×2, 13 cm⁻¹, 1.9 km/s, 5.1 ps, 0.9%. The modes nearest Γ also stand for the longer waves that the mesh misses, so their shares, and those of the lowest frequencies, depend on the mesh. The four-phonon rates are sampled at random, so the lifetime and share of a mode that is scattered mostly that way can be far off.", "It would be 39% higher without four-phonon scattering, 1% higher with one isotope of each element, and the same by relaxation times. Tunnelling between modes gives 55% of it, or 0.24 W/(m K), which is left out of the shares of the heat above. Our own correction for the longest sound waves, which phono3py's mesh samples poorly, gives 2% of the conductivity. In grains of 100 nm, whose walls scatter every phonon, it is 0.44 W/(m K), or 98% as much. That includes 0.24 W/(m K) of tunnelling, which was calculated again with the walls' scattering added to the modes' widths. Of the heat in those grains, tunnelling aside, half is carried below 97 cm⁻¹ and nine tenths below 158, and the lowest three branches carry 10%. Tunnelling isn't calculated again for the mean values without four-phonon scattering and with one isotope of each element, but is held at 0.24 W/(m K).", "By the fitted force constants, the lowest optical mode at Γ is 14 cm⁻¹, moving the atoms mostly along b, with 99% of its kinetic energy on Pb; and the lowest mode of the waves that double the cell, at q = (1/2, 0, 0), is 15 cm⁻¹, moving the atoms mostly along b, with 98% of its kinetic energy on Pb. Under 40 cm⁻¹ the fit can be off by tens of cm⁻¹, and can hide a weak instability. A mode can be low because its atoms are heavy, so these shares needn't show which atom is held most loosely.", "At 600 K its phonons are strongly damped. Heat then also shifts their frequencies, which is left out, and can change the value by a third or more.", "A separate calculation of its harmonic spectrum, by frozen waves, found no imaginary mode at its own wavevectors."]}, "run_times": {"this_property": ["Drawing of randomly displaced supercells: 2 s on 4 vCPUs (AMD EPYC).", "r²SCAN single point, 62 runs: from 13 s (72 atoms, 5 k-points) to 2.3 min (120 atoms, 12 k-points) on 16 vCPUs, summing to 32 min.", "r²SCAN DFPT permittivity and Born charges with their ground state (24 atoms, 40 k-points, further k-points of its own for the field's response): 96 s on 16 vCPUs (AMD EPYC).", "phono3py and FourPhonon, phonon Boltzmann transport with three-phonon scattering and randomly sampled four-phonon processes, after a fit of force constants to given forces (24 atoms, 325 three-phonon q-points): 5.9 min on 16 vCPUs (AMD EPYC).", "Together these used 10 vCPU-hours."]}}